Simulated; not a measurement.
{"defect": "a vacancy of O", "passivant": "F", "place": "5.0 Å into the amorphous Al₂O₃ from interface 1, amorphous HfO₂ under amorphous Al₂O₃", "stack": "amorphous HfO₂ on amorphous Al₂O₃", "series": ["the passivants of one O vacancy (at O63, a vacancy of O) in a stack of amorphous HfO₂ on amorphous Al₂O₃, by the passivant", "F at the O vacancy of amorphous Al₂O₃ in a stack of amorphous HfO₂ on amorphous Al₂O₃, by its depth at interface 1, amorphous HfO₂ under amorphous Al₂O₃"], "model": "The clean cell has 250 atoms and is 11.0 × 11.0 Å in the plane. It repeats 12 Å of amorphous HfO₂ and 11 Å of amorphous Al₂O₃, with no vacuum. The periodic stack has 12 Å of amorphous HfO₂ and 11 Å of amorphous Al₂O₃, with two abrupt interfaces and no hydrogen. Both glasses were melted and quenched together, with walls to keep their cations from mixing, on the learned potential NEP89, and then annealed on the learned potential PET-MAD, while a restraint kept the layers from polarising along the normal. This one was chosen from 8 that r²SCAN relaxed, by their energies, gaps, built-in fields and odd coordinations. r²SCAN aged it by keeping whichever of 210 local disturbances lowered it, and relaxed its atoms and its period at a fixed area. It is one model of many possible local structures.", "method": "Plane-wave PAW DFT in our DFT code, with waves that fade out about a cutoff of 510 eV and end at 561, the one k-point (¼, ¼, ¼) and 0.01 eV of Gaussian smearing. The meta-GGA r²SCAN and the screened hybrid HSE06 each relaxed all the atoms, at a fixed lattice. The learned potential PET-MAD, which knows no charge, relaxed 50 starts of the bare defect and 48 with the passivant, and proposed their forms. Rough neutral single points, and then the relaxed states' orbitals, suggested which charges could be stable with the Fermi level between about -0.2 and 5.7 eV on HSE06's scale below. No charge past ±4 was tried, nor past ±2 in a cell that differs from the clean one only by an O atom or an added H. r²SCAN relaxed the likeliest forms, and any that were built by rule, with the charge +2, +1, 0 or −1 when bare and +1 or 0 with the passivant. In each charge that the bare defect or the passivated one held, it also relaxed any new form among the lowest two that another learned potential found from those forms and 32 or more distortions. For the bare and the passivated defect that search had two rounds, whose starts and forms are counted together, repeats included. The second had more and other distortions, and handed up to twice as many forms to r²SCAN. HSE06 relaxed the lowest of them, and further starts. Each charge's lowest state was then solved again with a free spin and a search for lower electronic states. A charge counts only if it stays at the defect, and its periodic images are removed by this study's own solution of Komsa and Pasquarello's model for layered dielectrics. The single points are only of the charges that HSE06 holds. So small a cell can't show a shallow level. A layer's band edges are calculated apart, in the same functional on a k-mesh, and lined up by the potential at its inner atoms. They are the bulk material's, and lack a thin layer's confinement, though a monolayer's are those of the lone sheet. A crystal's have r²SCAN's shift from spin–orbit coupling, which nothing else has, and a glass's lie in the tails of its bands. No energy has vibrations or temperature.", "known_errors": "Against 10 measured activation energies of H₂'s reaction with dangling bonds and of the H's loss, with zero-point terms, HSE06 was 0.35 eV off on average (16% of their size). That missed our marks, but beat predicting no change between like cases. The others' mean misses were: HISS 0.36 eV (17%), r²SCAN 0.39 eV (18%). At the Si and Ge of a channel, its barriers counted from H₂ in the gas were on average 0.33 eV too low (21%), and its energies to free an H atom 0.48 eV too high (18%). Some of the measured barriers count from H₂ dissolved in the oxide, which could move that first error by 0.1 eV (6%) either way. Those are all in Si, SiGe, SiC or SiO₂, and no other material's, passivant's or step's energy was checked. r²SCAN's anharmonic X–H stretches were on average 2.6% from 12 measured ones, some of them on free surfaces. That failed our check, as it did no better between like cases than predicting no change. Against 10 measured levels of dangling bonds at Si and SiC under SiO₂, HSE06 was 0.58 eV off on average (28% of the gap). That failed our check, as it did no better between like cases than predicting no change. On Si its +1/0 levels were on average 0.31 eV too low (28%), and its 0/−1 levels 0.13 eV too high (12%). On SiC those of a C adatom over a second-layer C, which may not be the measured centre, were 2.01 eV too high (62%). Against 46 measured levels of main-group defects in bulk crystals, placed in the middle of such stacks' channels, HSE06 gave a value for 43, and was 0.13 eV off on average (7% of the gap). That missed our marks, but beat predicting no change between like cases. Against 24 measured levels of transition metals placed likewise, HSE06 was 0.18 eV off on average (13% of the gap). That passed our check. Against 9 measured levels in insulators, which are less surely assigned, HSE06 gave a value for 7, and was 0.54 eV off on average (8% of the insulator's calculated gap), mostly too low. That missed our marks, but beat predicting no change between like cases. Against 36 measured valence offsets at insulators, HSE06 was 0.73 eV off on average (36% of their size), mostly too low. That missed our marks, but beat predicting no change between like cases. HSE06's isotropic hyperfine couplings were a median of 22% from 9 measured ones. That missed our marks, but beat predicting no change between like cases. This stack's HSE06 barrier for electrons from amorphous HfO₂ into amorphous Al₂O₃, as a mean over its interfaces, is 0.35 eV (126%) under the difference of their measured barriers on Si, and has the opposite sign, so which side's band edge is the higher is probably wrong here. A 4×4 k-mesh moved r²SCAN's formation energies of seven defects by up to 0.03 eV (about 1%) in a stack on Si that is 12 Å wide, and a Si vacancy's by 0.18 eV (about 5%) in one of 11 Å. The search for forms had one round unless the method says two, and it can miss a lower one, above all in a glass. After one round, a harder search put some charge over 0.1 eV lower in r²SCAN in 18 of 70 random defects, by 0.55 eV on average (19% of those formation energies) and up to 1.3. After two, a third round did so in 8 of 50 others, by 0.47 eV on average (23% of those formation energies) and up to 1.0. A state with fewer than two unpaired electrons had our DFT code's light search for lower electronic states, and its standard one lowered none of 180 such states. In 139 defects, VASP's r²SCAN levels on the same structures differed by 0.02 eV on average (0.8% of the first layer's HSE06 gap). In 73 cases drawn at random, a wider search from another seed found a passivated form over 0.1 eV lower in r²SCAN for 21, by up to 3.44 eV (74% of its binding energy). In 69 cases, VASP's r²SCAN binding energy on the same structures differed by 0.03 eV on average (0.5%).", "notes": ["The lone interstitial: In HSE06's charge −1 it brings the new bonds Hf37–O219, O119–Al149, Al133–O232, Al138–O224, Al140–O205, Al149–O205, Al150–O223, Al166–F251 and Al169–F251. Charge +1 is lower in part of the gap, with holes in a new bond between two of the stack's anions beside the F. In HSE06's charge −1 the stack has rebonded well beyond the defect, and an atom over 5 Å away has moved by over 1 Å. Its energy and levels include that rearrangement.", "In HSE06 the conduction band of amorphous Al₂O₃ reaches into the gap of amorphous HfO₂, to 5.48 eV, so a level or a Fermi level over that lies in that band.", "Bare: In HSE06 these atoms have left their sites in the clean stack, by up to 1.6 Å: in charge +2 and +1, O82 and O88. The energies and levels of such a charge include that rearrangement.", "Bare: In charge 0 the atoms ended in different forms in HSE06 and r²SCAN, so part of their difference is one of structure.", "Bare: In HSE06's charge +2 and +1 the stack has rebonded well beyond the defect, and an atom over 5 Å away has moved by over 1 Å. Its energy and levels include that rearrangement.", "Bare: In HSE06 the far atoms' potential fits the model of charge +2 and +1 poorly, so its correction is less sure.", "Bare: No vacancy was annealed. An ionic glass can close up around an ionised one, so charge +2 may reach lower forms, which would raise its levels. In two bulk cells of amorphous IGZO, anneals gained 0.5 to 0.9 eV, though much of that may have been the glass's own ageing.", "With the passivant: Other charges were tried only in r²SCAN, which gave none that HSE06 took up. This cell can't show a shallow level.", "Bare: In HSE06's charge +2 and +1 the atoms that have moved or rebonded reach nearly or right across the cell, so that form may need its own periodic images."], "conventions": "Edges, levels and orbitals count from each functional's own valence edge of amorphous HfO₂, where that layer comes nearest to the bare defect, though a lone interstitial inside that layer counts from the edge at its own place. A built-in field makes that edge vary with depth, which moves any energy that changes the charge. A binding energy is what it takes to remove the passivant, and a reaction energy is negative where passivation gives energy off. An energy at an edge or at mid-gap has the Fermi level there in amorphous HfO₂, and each defect in its lowest held charge. Atoms keep their numbers in the clean stack, added ones follow those, and z runs across the layers. Each near atom is at its periodic image nearest the defect, so a bond may cross the cell's edge. An IAO charge is an atom's charge in our DFT code's intrinsic atomic orbitals.", "band_edges_eV": {"HSE06": {"amorphous HfO₂": {"valence": 0.0, "conduction": 5.55}, "amorphous Al₂O₃": {"valence": 0.04, "conduction": 5.48}}, "HISS": {"amorphous HfO₂": {"valence": 0.0, "conduction": 6.36}, "amorphous Al₂O₃": {"valence": -0.04, "conduction": 6.47}}, "TASK": {"amorphous HfO₂": {"valence": 0.0, "conduction": 5.32}, "amorphous Al₂O₃": {"valence": 0.11, "conduction": 6.22}}, "r²SCAN": {"amorphous HfO₂": {"valence": 0.0, "conduction": 4.44}, "amorphous Al₂O₃": {"valence": 0.11, "conduction": 4.48}}}, "binding_energy_eV": {"against a free F atom": {"with both in charge +1": {"HSE06": 6.83, "HISS": 7.09, "r²SCAN": 7.14}, "at the valence edge": {"HSE06": 2.99, "HISS": 2.56, "r²SCAN": 4.13}, "at mid-gap": {"HSE06": 5.77, "HISS": 5.74, "r²SCAN": 6.35}, "at the conduction edge": {"HSE06": 4.51, "HISS": 4.72, "r²SCAN": 5.19}}, "against interstitial F, as found at one place 5.5 Å into the amorphous Al₂O₃": {"at the valence edge, with that as the fluoride ion": {"HSE06": 2.38, "r²SCAN": 2.37}, "at mid-gap, with that as the fluoride ion": {"HSE06": 2.38, "r²SCAN": 2.37}, "at the conduction edge, with that as the fluoride ion": {"HSE06": -1.65, "r²SCAN": -1.01}, "at the valence edge, with that in its lowest charge, which in HSE06 is +1": {"HSE06": -0.35, "r²SCAN": 1.38}}}, "reaction_energy_at_mid-gap_eV": {"exchanging atoms with F₂ molecules": {"HSE06": -4.99, "HISS": -5.09, "r²SCAN": -5.49}, "from HF, giving off 1/2 H₂": {"HSE06": -2.09, "HISS": -2.05, "r²SCAN": -2.67}}, "effect on the gap of amorphous HfO₂": {"bare, it has a deep level in the gap; with the passivant, it has the charge +1 across the gap, as a fixed charge or an ionised donor": ["HSE06", "HISS", "r²SCAN"]}, "lowest_held_charges_as_the_Fermi_level_rises_through_that_gap": {"bare": {"HSE06": ["+2", "0"], "HISS": ["+2", "0"], "TASK": ["+2", "0"], "r²SCAN": ["+2", "0"]}, "passivated": {"HSE06": ["+1"], "HISS": ["+1"], "r²SCAN": ["+1"]}}, "charge_transition_levels_eV": {"bare": {"+2/+1, which are never the lowest together in HSE06": {"HSE06": 3.84, "HISS": 4.53, "TASK": 3.32, "r²SCAN": 3.01}, "+2/0": {"HSE06": 3.54, "HISS": 4.26, "TASK": 2.94, "r²SCAN": 2.75}, "+1/0, which are never the lowest together in HSE06": {"HSE06": 3.24, "HISS": 3.99, "TASK": 2.56, "r²SCAN": 2.49}}, "passivated": "No deep level was found."}, "agreement_of_the_functionals": {"spread_of_the_binding_energy_at_mid-gap": "0.61 eV, or 11% of HSE06's binding energy", "all_give_the_reaction_with_the_elements_one_sign": true, "all_give_one_effect_on_the_gap": true}, "bare_at_mid-gap_in_HSE06": [{"charge": "+2", "net_spin_moment_mu_B": 0, "atoms": [{"atom": "Al140", "bonds_angstrom": {"O116": 1.742, "O228": 1.754, "O82": 1.798, "O78": 1.823}, "bond_angles_degrees": [90.1, 102.6, 104.5, 111.2, 116.6, 124.1], "iao_charge": 1.35, "iao_charge_in_the_clean_stack": 1.38}, {"atom": "Al160", "bonds_angstrom": {"O183": 1.733, "O223": 1.759, "O45": 1.768, "O200": 1.807}, "bond_angles_degrees": [86.6, 88.3, 104.2, 105.3, 128.2, 152.1], "iao_charge": 1.34, "iao_charge_in_the_clean_stack": 1.3}, {"atom": "Al128", "bonds_angstrom": {"O176": 1.777, "O55": 1.78, "O241": 1.831, "O240": 1.832, "O195": 2.228}, "iao_charge": 1.34, "iao_charge_in_the_clean_stack": 1.29}, {"atom": "Hf8", "bonds_angstrom": {"O213": 1.984, "O77": 2.044, "O41": 2.058, "O103": 2.059, "O90": 2.17, "O226": 2.253}, "iao_charge": 1.55, "iao_charge_in_the_clean_stack": 1.58}, {"atom": "O82", "bonds_angstrom": {"Al140": 1.798, "Al131": 1.813, "Hf22": 2.301}, "bond_angles_degrees": [90.5, 90.9, 132.4], "iao_charge": -0.91, "iao_charge_in_the_clean_stack": -0.86}, {"atom": "Hf13", "bonds_angstrom": {"O88": 1.996, "O83": 2.06, "O74": 2.075, "O118": 2.084, "O216": 2.163, "O66": 2.229}, "iao_charge": 1.6, "iao_charge_in_the_clean_stack": 1.6}, {"atom": "O44", "bonds_angstrom": {"Al156": 1.743, "Hf15": 1.981, "Hf27": 2.2}, "bond_angles_degrees": [108.5, 108.9, 119.5], "iao_charge": -0.79, "iao_charge_in_the_clean_stack": -0.81}, {"atom": "Hf17", "bonds_angstrom": {"O197": 1.988, "O85": 2.051, "O201": 2.079, "O210": 2.11, "O81": 2.291, "O93": 2.437}, "iao_charge": 1.68, "iao_charge_in_the_clean_stack": 1.66}], "distances_across_the_defect_angstrom": {"Al160–Al128": 3.49, "Al140–Al128": 4.55, "Al140–Al160": 5.02}, "new_bonds_angstrom": {"Hf3–O86": 2.31, "Hf8–O90": 2.17, "Hf22–O88": 2.42, "Hf22–O103": 2.38, "Hf36–O184": 2.36, "O82–Al140": 1.8, "O108–Al147": 1.88, "Al131–O226": 1.97}, "broken_bonds_angstrom": {"Hf8–O82": 3.97, "Hf13–O44": 3.43, "Hf17–O50": 3.34, "Hf28–O90": 2.93, "Hf38–O46": 2.93, "Hf40–O226": 3.7, "O86–Al161": 2.67, "O88–Al124": 3.45, "O108–Al144": 2.85, "Al147–O183": 3.45}, "largest_move_of_a_host_atom_angstrom": {"within 5 Å": 1.61, "beyond": 1.61}, "included_correction_for_periodic_images_eV": 0.25}], "passivated_in_HSE06": [{"charge": "+1", "net_spin_moment_mu_B": 0, "atoms": [{"atom": "F251", "bonds_angstrom": {"Al140": 1.815, "Al128": 1.938}, "bond_angles_degrees": [127.7], "iao_charge": -0.47}, {"atom": "O108", "bonds_angstrom": {"Al145": 1.812, "Al147": 1.895, "Hf32": 1.995}, "bond_angles_degrees": [93.3, 103.6, 134.0], "iao_charge": -0.82, "iao_charge_in_the_clean_stack": -0.82}, {"atom": "Al144", "bonds_angstrom": {"O225": 1.785, "O198": 1.789, "O214": 1.809, "O202": 1.829}, "bond_angles_degrees": [87.4, 88.1, 99.0, 119.9, 122.4, 137.9], "iao_charge": 1.32, "iao_charge_in_the_clean_stack": 1.28}, {"atom": "Al147", "bonds_angstrom": {"O235": 1.71, "O212": 1.768, "O203": 1.793, "O108": 1.895, "O200": 1.938}, "iao_charge": 1.3, "iao_charge_in_the_clean_stack": 1.31}, {"atom": "O183", "bonds_angstrom": {"Al165": 1.732, "Al160": 1.752, "Al138": 1.967}, "bond_angles_degrees": [95.5, 121.4, 132.7], "iao_charge": -0.9, "iao_charge_in_the_clean_stack": -0.86}], "new_bonds_angstrom": {"O108–Al147": 1.89, "Al128–F251": 1.94, "Al140–F251": 1.81}, "broken_bonds_angstrom": {"O108–Al144": 2.86, "Al147–O183": 3.15}, "largest_move_of_a_host_atom_angstrom": {"within 5 Å": 0.39, "beyond": 0.8}, "included_correction_for_periodic_images_eV": 0.05, "near_atoms_angstrom": {"F251": [0.0, 0.0, 0.0], "Al140": [-0.6, -0.43, -1.66], "Al128": [1.77, -0.3, 0.74], "Al160": [-1.23, -0.09, 2.2], "O240": [1.31, -2.08, 0.67], "O176": [2.49, 0.24, -0.81], "O78": [-0.7, -2.2, -1.27], "O195": [1.32, 2.11, 0.89], "O183": [-1.4, -1.7, 1.53], "Al165": [-0.4, -2.65, 0.49], "O116": [-1.59, 0.87, -2.16], "O119": [-1.7, 2.25, 0.09], "Al153": [-0.43, 2.59, 1.25], "O55": [1.54, 0.09, 2.48], "O228": [0.66, -0.39, -2.82], "O191": [0.79, 2.32, -1.85], "O45": [-0.68, 1.54, 2.63], "Al138": [-3.35, -1.58, 1.25], "O200": [-0.86, -0.56, 3.92], "Al147": [-2.26, -1.73, 4.56], "O212": [-3.24, -0.26, 4.59], "O235": [-3.22, -2.85, 3.69], "O203": [-0.84, -2.77, 4.92], "O108": [-2.75, -1.85, 6.39], "Al145": [-3.48, -0.19, 6.41], "Hf32": [-1.15, -2.66, 7.25], "O225": [-5.46, -2.51, 5.36], "Al144": [-5.03, -3.54, 6.75], "O214": [-3.7, -4.68, 7.22], "O202": [4.93, -4.99, 6.37], "O198": [-4.96, -2.9, 8.42]}}], "higher_forms_with_the_passivant": {"charge +1": {"HSE06": [{"eV_higher": 0.06, "net_spin_moment_mu_B": 0, "new_bonds_angstrom": {"O55–Al160": 2.01, "O108–Al147": 1.92, "O115–Al126": 2.03, "Al128–F251": 1.92, "Al140–F251": 1.8}, "broken_bonds_angstrom": {"O55–Al125": 2.93, "O108–Al144": 2.8, "Al147–O183": 3.17}}], "r²SCAN": [{"eV_higher": 0.03, "net_spin_moment_mu_B": 0, "new_bonds_angstrom": {"O55–Al160": 2.0, "O108–Al147": 1.93, "O115–Al126": 2.03, "Al128–F251": 1.92, "Al140–F251": 1.8}, "broken_bonds_angstrom": {"O55–Al125": 2.93, "O108–Al144": 2.74, "Al147–O183": 3.17}}, {"eV_higher": 0.22, "net_spin_moment_mu_B": 0, "new_bonds_angstrom": {"Al128–F251": 2.01, "Al140–F251": 1.89, "Al160–F251": 2.19}, "broken_bonds_angstrom": {"Al147–O183": 2.63}}, {"eV_higher": 0.75, "net_spin_moment_mu_B": 0, "new_bonds_angstrom": {"O108–Al147": 1.99, "O115–Al126": 2.13, "O119–Al160": 1.91, "Al128–O195": 2.21, "Al128–F251": 1.96, "Al140–F251": 1.85, "Al153–O209": 2.07, "Al160–F251": 2.01}, "broken_bonds_angstrom": {"O108–Al144": 2.74, "Al147–O183": 3.22, "Al160–O200": 3.03}}]}}, "charges_tried_and_not_held_with_the_passivant": {"r²SCAN": {"0": "an electron lay in the stack's own empty states, wholly or in part"}}, "run_times": ["r²SCAN relaxation in our DFT code, 51 runs (249 to 251 atoms): 68 to 1,849 s each on 16 vCPUs (AMD EPYC, Intel Xeon, Intel Xeon 6975P-C).", "search of the defect's forms with the learned potential PET-MAD, 6 runs (249 to 251 atoms): 216 to 436 s each on 16 vCPUs (AMD EPYC, Intel Xeon).", "r²SCAN single point with a search for lower states in our DFT code, 10 runs (249 to 251 atoms): 200 to 1,778 s each on 16 vCPUs (AMD EPYC, Intel Xeon).", "r²SCAN rough single points on the proposed forms in our DFT code, 10 runs (249 to 251 atoms): 158 to 366 s each on 16 vCPUs (AMD EPYC, AMD EPYC 9755, Intel Xeon, Intel Xeon 6975P-C).", "r²SCAN relaxation in our DFT code, 13 runs (249 to 250 atoms): 11 to 28 s each on one H100.", "relaxations with a learned potential, and not DFT, 14 runs (249 to 251 atoms): 4 to 19 s each on one shared H100.", "HSE06 relaxation in our DFT code, 4 runs (249 to 250 atoms): 497 to 1,172 s each on 16 vCPUs (AMD EPYC, Intel Xeon, Intel Xeon 6975P-C).", "HSE06 single point with a search for lower states in our DFT code (250 atoms): 50 s on one H200.", "HSE06 relaxation in our DFT code, 2 runs (249 atoms): 683 to 1,239 s each on 32 vCPUs (AMD EPYC, Intel Xeon).", "HSE06 single point with a search for lower states in our DFT code, 7 runs (249 to 251 atoms): 48 to 58 s each on one H100.", "HISS single point with a search for lower states in our DFT code, 3 runs (249 atoms): 991 to 2,075 s each on 32 vCPUs (AMD EPYC, Intel Xeon).", "HISS single point with a search for lower states in our DFT code (250 atoms): 88 s on one H200.", "TASK single point with a search for lower states in our DFT code, 4 runs (249 to 250 atoms): 205 to 670 s each on 16 vCPUs (AMD EPYC, Intel Xeon).", "r²SCAN single point with a search for lower states in our DFT code (250 atoms): 18 s on one H100.", "HSE06 relaxation in our DFT code, 8 runs (250 to 251 atoms): 17 to 47 s each on one H100.", "HISS single point with a search for lower states in our DFT code (250 atoms): 88 s on one H100."]}